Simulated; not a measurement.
{"formula": "Ta", "space_group": "P4_2/mnm", "property": "a calculation that gave no result", "of": {"calculation": "a search for hops corrected by DFT", "settings": {"ion": "Ta", "by": "interstitial", "directions": 1}}, "method": {"name": "a search for hops corrected by DFT, for the crystal as relaxed in r²SCAN", "program": "UPET 0.3.1, and the DFT code"}, "structure": {"cell": {"a": 10.214, "c": 5.302}, "sites": [["Ta", "2a", 0, 0, 0], ["Ta", "4f", 0.3948, 0.3948, 0], ["Ta", "8i", 0.0675, 0.7392, 0], ["Ta", "8i", 0.1282, 0.4655, 0], ["Ta", "8j", 0.1811, 0.1811, 0.2508]], "relaxed_in": "r²SCAN", "starting_structure": "a calculated one from the Materials Project"}, "ground_state": {"method": "r²SCAN", "program": "dft", "energy_above_hull_meV_per_atom": 0, "magnetic_order": "none"}, "notes_on_the_results": {"notes": ["No barrier is given for interstitial Ta, since DFT didn't settle the saddle in 10 steps from the learned potential's structure. The search ran in the learned potential PET-MAD, in a supercell of 60 atoms that repeats every 10.6 Å, with the crystal's lattice held. The interstitial is neutral, since the crystal is a metal. As the potential relaxes it in this supercell, without DFT, the interstitial can rest in several forms. Form A is at (0.09, 0.09, 0.50), with 4 Ta at 2.47 to 2.51 Å. Form B, which is 0.35 eV higher, is at (0.25, 0.29, 0.00), with 5 Ta at 2.42 to 2.78 Å. Form C, which is 0.51 eV higher, is a pair of Ta atoms 2.57 Å apart that share one Ta1 site. In r²SCAN, form A is the lowest, and form B is 0.52 eV higher. Energies are counted from the interstitial's lowest form, and the potential's values, in the same supercell, are in brackets. Those, and the lengths of the hops, come from structures that the potential relaxed and DFT didn't. The interstitial's hop calculated in r²SCAN is one from form A to form B, in which 2 atoms move together, by 1.87 and 1.86 Å, with its saddle at 2.48 eV (0.46). DFT's steps broke off before they had settled the saddle at 2.48 eV, so that energy is only the last step's, and is no result. The potential's own energies, on structures that it relaxed and DFT didn't, give 0.46 eV in this supercell. Taken as they stand, DFT's give a path along c at 2.48 eV. That figure comes from a run that broke down, so it is no result. As the potential relaxes it, form B has equivalent places 0.7 Å apart, which the search counts as one. No saddle was sought for the step between them, so if the path needs that step, the barrier may be higher. In the supercell the potential has 0.46 eV for the saddle that limits its own easiest path, and on the same structures, with no atom moved, a second potential, PET-OMat, has 0.50 eV."]}, "run_times": {"this_calculation": ["The learned potential PET-MAD, relaxations and nudged elastic bands for an interstitial's hops (61 atoms, at least 7 paths, minima and saddles relaxed again with 241 atoms): 18 min on 16 vCPUs (AMD EPYC).", "The learned potential PET-MAD, finite-difference Hessian to precondition DFT's steps, 3 runs (61 atoms): 51 to 52 s each on 4 vCPUs (AMD EPYC), summing to 2.6 min.", "r²SCAN single point, 16 runs (61 atoms, 45 k-points): 58 s to 2.3 min each on 16 vCPUs, summing to 28 min.", "Together these used 12 vCPU-hours."]}}